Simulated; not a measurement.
{"formula": "Ba6YCu3O11", "space_group": "Cm", "property": "band gap", "method": {"name": "HSE06, without phonons or spin–orbit coupling", "program": "dft", "known_error": "In our tests on nine magnetic oxides of copper, HSE06's gap was always wider than the measured one, by 1.4 eV on average."}, "notes": ["HSE06 can hold up moments and open a false gap in a compound of more than divalent copper that is really a metal.", "The remaining notes are on the crystal's structure and ground state.", "r²SCAN can choose the wrong magnetic order, or give one to a crystal that really has none."], "caution": "Some of these results are doubtful; see the notes after them.", "structure": {"cell": {"a": 22.136, "b": 4.038, "c": 8.074, "beta": 100.5}, "sites": [["Ba", "2a", 0, 0, 0], ["Ba", "2a", 0.0003, 0, 0.4938], ["Ba", "2a", 0.1802, 0, 0.087], ["Ba", "2a", 0.1797, 0, 0.5863], ["Ba", "2a", 0.8083, 0, 0.4003], ["Ba", "2a", 0.8084, 0, 0.9014], ["Y", "2a", 0.401, 0, 0.697], ["Cu", "2a", 0.3906, 0, 0.192], ["Cu", "2a", 0.5971, 0, 0.295], ["Cu", "2a", 0.5974, 0, 0.7957], ["O", "2a", 0.3002, 0, 0.1468], ["O", "2a", 0.2976, 0, 0.6456], ["O", "2a", 0.3989, 0, 0.4187], ["O", "2a", 0.3989, 0, 0.9736], ["O", "2a", 0.5132, 0, 0.2531], ["O", "2a", 0.5141, 0, 0.754], ["O", "2a", 0.5966, 0, 0.0457], ["O", "2a", 0.5962, 0, 0.5441], ["O", "2a", 0.684, 0, 0.8402], ["O", "2a", 0.6842, 0, 0.3372], ["O", "2a", 0.92, 0, 0.7071]], "relaxed_in": "r²SCAN", "starting_structure": "a calculated one from the Alexandria database"}, "values": {"band_gap_eV": 1.44, "gap_type": null, "least_direct_gap_eV": null, "sizes_of_the_largest_moments_within_atomic_spheres_μB": {"Cu": 0.6, "O": 0.2}}, "ground_state": {"method": "r²SCAN", "program": "dft", "energy_above_hull_meV_per_atom": 47, "band_gap_eV": 0.21, "magnetic_order": "antiferromagnetic"}, "notes_on_the_results": {"notes": ["Whether the gap is direct is left open, since the calculated cell, of 42 atoms, is nearly 4 copies of a smaller one, whose bands it folds together.", "HSE06's run for the gap ends with other moments than the ground state's: the moment on one Cu goes from 0.14 to 0.52 μB."]}, "run_times": {"this_property": ["HSE06 single point with band energies, 2 runs (42 atoms, 12 k-points, spin-polarised): 6.1 min (bands at 7 k-points) and 7.7 min (bands at 11 k-points) on 32 vCPUs (AMD EPYC)."]}}